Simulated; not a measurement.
{"formula": "Hg4TeSe2S", "space_group": "I-42m", "property": "surface energy and work function", "of": {"face": "(1 1 0)", "termination": "half a plane of Se, with Hg at 0.15 Å beneath it as cut"}, "method": {"name": "r²SCAN+rVV10 on a slab", "program": "dft", "known_error": "In our r²SCAN tests, work functions were 0.2 eV too low on average and up to 0.7 (37 faces of 16 crystals), and five elements' mean surface energies within 21% of measurement; compounds' are untested."}, "notes": ["The surface stress is rough: in our test on one face of a metal, it went from 0.8 to 1.9 N/m with the mesh and the thickness.", "The cut leaves half of one plane on each side, and a face that ends in a whole plane can have very different values.", "The cut breaks 7.4 Hg–Se (2.67 Å) and 3.7 Hg–Te (2.80 Å) bonds per nm², for the two new faces together.", "The slab is bare and stoichiometric. A learned potential (PET-OMat) chose its cut and starting positions, from which r²SCAN+rVV10 relaxed it. A reconstruction may have been missed, and no other thickness was tried.", "The values leave out spin–orbit coupling."], "caution": "Some of these results are doubtful; see the notes after them.", "values": {"surface_energy_J_per_m2": 0.41, "work_function_eV": null, "tensile_surface_stress_averaged_over_directions_N_per_m": 0.2, "outer_atoms_move_out_from_slab_middle_A": {"Se": 0.3}}, "structure": {"cell": {"a": 6.181, "c": 12.323}, "sites": [["Hg", "8i", 0.2331, 0.2331, 0.374], ["Te", "2a", 0, 0, 0], ["Se", "4d", 0, 0.5, 0.25], ["S", "2b", 0, 0, 0.5]], "relaxed_in": "r²SCAN+rVV10", "starting_structure": "a calculated one from the Alexandria database", "slab": {"atoms": 24, "thickness_A": 13.1, "surface_cell": {"a": 7.55, "b": 7.55, "gamma": 109.3}}}, "ground_state": {"method": "r²SCAN+rVV10", "program": "dft", "energy_above_hull_meV_per_atom": 30, "magnetic_order": "none"}, "notes_on_the_results": {"notes": ["The crystal has next to no gap, but the slab has one of 0.63 eV, and its Fermi level is taken at the middle of that. So its levels are unreliable, and aren't given as values.", "Relaxing moves Hg atoms by up to 1.2 Å, so the values are of a face that has rearranged, and may no longer end as it was cut.", "Another cut of this face gives 0.31 J/m², as the mean of its two sides.", "The remaining notes are on the crystal's structure and ground state.", "The ground state's bands, in r²SCAN+rVV10, touch or overlap only slightly, and that functional can close a real gap."]}, "run_times": {"this_property": ["The learned potential PET-OMat, first guess at the structure, which DFT may not use (8 atoms): 8 s on 4 vCPUs (AMD EPYC).", "The learned potential PET-OMat, screening and relaxations of candidate slabs, 3 runs (at most 112 atoms): from 73 s (1 face) to 6.0 min (13 faces) on 16 vCPUs, summing to 9.8 min.", "r²SCAN+rVV10 relaxation in a fixed cell, 6 runs (cell with vacuum): from 64 s (24 atoms, 25 k-points, 7 steps) to 5.9 min (48 atoms, 18 k-points, 9 steps) on 16 vCPUs (AMD EPYC), summing to 20 min.", "r²SCAN+rVV10 single point, 10 runs: from 33 s (8 atoms, 891 k-points) to 3.7 min (48 atoms, 40 k-points, cell with vacuum) on 16 vCPUs (AMD EPYC), summing to 18 min.", "r²SCAN+rVV10 single point with band energies, 5 runs (cell with vacuum): from 91 s (24 atoms, 64 k-points, bands at 13 k-points) to 4.7 min (48 atoms, 36 k-points, bands at 14 k-points) on 16 vCPUs (AMD EPYC), summing to 15 min.", "Together these used 17 vCPU-hours.", "These runs were for 6 cuts of its faces together."]}}